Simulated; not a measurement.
{"formula": "La6Zn5Ge", "space_group": "Cmmm", "property": "electric field gradients and quadrupole couplings", "method": {"name": "r²SCAN", "program": "dft", "known_error": "In our tests on 74 crystals, 83 quadrupole couplings of various elements lay typically 10% from the measured ones, and within 25% four times in five, though small ones can be far off."}, "notes": ["The gradients are for atoms at rest. Vzz is the tensor's principal value of largest size. A coupling is the size of eQVzz/h, for the isotope's tabulated quadrupole moment Q (Stone, IAEA, INDC(NDS)-0833, 2021). A site's number counts its element's sites in the structure's order."], "caution": "Some of these results are doubtful; see the notes after them.", "values": {"sites": {"La1": {"Vzz_1e21_V_per_m2": 4.05, "asymmetry": 0.43, "Vzz_axis": "along b", "isotope": "139La", "quadrupole_coupling_size_MHz": 20.1, "highest_NQR_line_MHz": 4.24}, "La2": {"Vzz_1e21_V_per_m2": -3.42, "asymmetry": 0.19, "Vzz_axis": "along its bonds to Ge and Zn", "isotope": "139La", "quadrupole_coupling_size_MHz": 17.0, "highest_NQR_line_MHz": 3.64}, "Zn1": {"Vzz_1e21_V_per_m2": -2.61, "asymmetry": 0.96, "isotope": "67Zn", "quadrupole_coupling_size_MHz": 7.7, "highest_NQR_line_MHz": 2.05}, "Zn2": {"Vzz_1e21_V_per_m2": -0.96, "asymmetry": 0.12, "isotope": "67Zn", "quadrupole_coupling_size_MHz": 2.83, "highest_NQR_line_MHz": 0.847}, "Zn3": {"Vzz_1e21_V_per_m2": -1.15, "asymmetry": 0.44, "isotope": "67Zn", "quadrupole_coupling_size_MHz": 3.41, "highest_NQR_line_MHz": 0.987}, "Ge": {"Vzz_1e21_V_per_m2": -1.39, "asymmetry": 0.09, "isotope": "73Ge", "quadrupole_coupling_size_MHz": 6.59, "highest_NQR_line_MHz": 1.1}}}, "structure": {"cell": {"a": 5.295, "b": 15.983, "c": 7.513}, "sites": [["La", "4k", 0, 0, 0.2599], ["La", "8n", 0, 0.3367, 0.2495], ["Zn", "2b", 0.5, 0, 0], ["Zn", "4i", 0, 0.1681, 0], ["Zn", "4j", 0, 0.1788, 0.5], ["Ge", "2c", 0.5, 0, 0.5]], "relaxed_in": "r²SCAN", "starting_structure": "a calculated one from the Alexandria database"}, "ground_state": {"method": "r²SCAN", "program": "dft", "energy_above_hull_meV_per_atom": 40, "magnetic_order": "none"}, "notes_on_the_results": {"notes": ["At Zn1, Zn2, Zn3 and Ge, a coarser mesh of k-points may change the gradient by up to a quarter, or by 0.04 × 10²¹ V/m² where it is small.", "Where the asymmetry is near 1, Vzz's sign and axis say little."]}, "run_times": {"this_property": ["r²SCAN single point with electric field gradients, 2 runs (12 atoms): 15 s (320 k-points) and 25 s (576 k-points) on 16 vCPUs (AMD EPYC)."]}}